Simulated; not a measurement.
{"formula": "CaCrAs2", "space_group": "R-3m", "property": "orbital make-up of the electronic states", "method": {"name": "r²SCAN, with Löwdin's projections of the states", "program": "our DFT code", "known_error": "In our tests on 61 crystals, our DFT code and VASP agreed within 0.05 eV on a centre and 1 point on a share nine times in ten, but another choice of orbitals often changes a share by 10 to 60% of itself, and typically moves a centre by 0.1 eV, or by 0.3 for an early metal's d and 0.7 for a metal's p."}, "notes": ["Our DFT code projects the states on free atoms' orbitals, made orthogonal by Löwdin's method, and our own script averages over energy, so counts and shares are approximate.", "A shell's centre is the mean energy of the middle 80% of its filled states, over all its element's atoms, and its marks are the means around their 10% and 90% points. Its count includes its share of the bonds, so a formally empty shell has one too.", "Energies are from the Fermi level, and states are counted down to −17 eV. A shell may have gaps between its marks, so its centre is a mean and needn't be a level. Weight in a distant band can pull a mark far out, and the centre too.", "Densities of states are of both spins, and are converged to about 5%, except beside narrow peaks and in dips. Those at the Fermi level are averaged over about 0.1 eV, so beside a steep edge they take in its tail.", "The rest of the states lies in shells that aren't named, such as most elements' outer s, or in no orbital, as between the atoms. Most metals' empty p shells aren't projected on, so their neighbours' counts and shares take in part of that weight.", "The empty d shell of Ca is projected on for the shares, and not for the counts.", "The d shell of Ca is wide enough to take in part of the neighbours' states, so its weight at the Fermi level can be too high.", "The remaining notes are on the crystal's structure and ground state.", "r²SCAN puts the magnetic metals Cr, Fe and Co too low in energy beside many of their compounds, so one that has been made can seem unstable, most of all where that element is among its competing phases.", "r²SCAN can give a metal moments that are too large, or that the real one lacks, and can choose the wrong order."], "caution": "The crystal's structure or ground state is in some doubt; see the notes after the results.", "structure": {"cell": {"a": 3.867, "c": 19.146}, "sites": [["Ca", "3a", 0, 0, 0], ["Cr", "3b", 0, 0, 0.5], ["As", "6c", 0, 0, 0.2328]], "relaxed_in": "r²SCAN", "starting_structure": "a calculated one from the Alexandria database"}, "values": {"filled_shells": {"Cr 3d": {"electrons_per_atom": 4.9, "centre_eV": -1.74, "lower_mark_eV": -4.1, "upper_mark_eV": -0.6}, "As 4s": {"electrons_per_atom": 1.7, "centre_eV": -10.32, "lower_mark_eV": -11.3, "upper_mark_eV": -8.3}, "As 4p": {"electrons_per_atom": 4.1, "centre_eV": -2.24, "lower_mark_eV": -4.0, "upper_mark_eV": -0.5}}, "states_at_the_fermi_level_per_eV_per_atom": 0.39, "mean_states_per_eV_per_atom_in_ranges_from_the_fermi_level": {"−1.5 to 0 eV": 0.87, "−0.3 to 0 eV": 0.46, "0 to 0.3 eV": 0.36, "0 to 1.5 eV": 0.17}, "shares_at_the_fermi_level_percent": {"As 4p": 60, "Cr 3d": 25, "Ca 3d": 10, "As 4s": 1, "the rest": 3}, "states_at_the_fermi_level_per_eV_per_atom_of_its_element": {"Ca 3d": 0.16, "Cr 3d": 0.4, "As 4s": 0.006, "As 4p": 0.47}}, "ground_state": {"method": "r²SCAN", "program": "our DFT code", "energy_above_hull_meV_per_atom": 77, "magnetic_order": "antiferromagnetic", "kind_of_order_is_decided_in_this_method": false}, "notes_on_the_results": {"notes": ["Within 1.5 eV of the Fermi level the density of states, per eV and atom and averaged over about 0.1 eV, is highest (1.44) at −1.10 eV. It stays above half of that from −2.33 to −0.33 eV, which reaches beyond those 1.5 eV. Within 1.5 eV of the Fermi level it is lowest (0.004) at +1.35 eV.", "The remaining notes are on the crystal's structure and ground state.", "The magnetic order is undecided, since the lowest states are too close to rank with confidence."]}, "run_times": {"this_property": ["Our DFT code, r²SCAN single point with density of states, 2 runs (8 atoms, 11×11×11 k-mesh, 20×20×20 k-mesh for the density of states, spin-polarised): 69 to 95 s each on 16 vCPUs.", "Of these, the runs added for the analysis of the shells (methods run: r²SCAN) used 18 vCPU-minutes.", "Of these, the runs added for the analysis of the Fermi level (methods run: r²SCAN) used 25 vCPU-minutes.", "A calculation may also rest on runs that weren't added for it."]}}